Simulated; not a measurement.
{"formula": "RbCuInBr6", "space_group": "P1", "property": "orbital make-up of the electronic states", "method": {"name": "r²SCAN+U+rVV10 (U = 3 eV on Cu), with Löwdin's projections of the states", "program": "our DFT code", "known_error": "In our tests on eleven compounds of Cr to Ni, VASP's U, which acts on other orbitals than our DFT code's, gave the d states 1 to 9 points more of the valence edge, in one made the lowest empty state another band's, and moved the d states' centre up by up to 0.4 eV and the anion's p down by up to 0.6 in the five where those were compared, while another choice of orbitals often changes a share by 10 to 60% of itself."}, "notes": ["Our DFT code projects the states on free atoms' orbitals, made orthogonal by Löwdin's method, and our own script averages over energy, so counts and shares are approximate.", "A shell's centre is the mean energy of the middle 80% of its filled states, over all its element's atoms, and its marks are the means around their 10% and 90% points. Its count includes its share of the bonds, so a formally empty shell has one too.", "Energies are from the valence-band top, and states are counted down to −12 eV, or −17 for Rb 4p, In 5s, In 5p and Br 4p. A shell may have gaps between its marks, so its centre is a mean and needn't be a level. Weight in a distant band can pull a mark far out, and the centre too.", "The U lowers the filled states of the shell that it acts on and raises the empty ones, so these figures depend on its size.", "The shares of the highest filled and the lowest empty state are means over any states that are degenerate with them. Those within 0.3 eV can differ, since a flatter band nearby can outweigh that state.", "The rest of the states lies in shells that aren't named, such as most elements' outer s, or in no orbital, as between the atoms. Most metals' empty p shells aren't projected on, so their neighbours' counts and shares take in part of that weight.", "These states are calculated without spin–orbit coupling, which would split Br 4p, In 5p and Rb 4p.", "The remaining notes are on the crystal's structure and ground state.", "In our tests on five chlorides and bromides, the gap in r²SCAN with a U was up to 1.5 eV too narrow.", "r²SCAN+U+rVV10 can choose the wrong magnetic order, or give one to a crystal that really has none."], "caution": "The crystal's structure or ground state is in some doubt; see the notes after the results.", "values": {"filled_shells": {"Rb 4p": {"electrons_per_atom": 6.0, "centre_eV": -9.41, "lower_mark_eV": -9.4, "upper_mark_eV": -9.4}, "Cu 3d": {"electrons_per_atom": 9.5, "centre_eV": -3.29, "lower_mark_eV": -4.4, "upper_mark_eV": -1.5}, "In 5s": {"electrons_per_atom": 0.9, "centre_eV": -5.85, "lower_mark_eV": -13.7, "upper_mark_eV": -3.9}, "In 5p": {"electrons_per_atom": 1.5, "centre_eV": null, "lower_mark_eV": null, "upper_mark_eV": -1.9}, "Br 4p": {"electrons_per_atom": 5.4, "centre_eV": -1.62, "lower_mark_eV": -3.8, "upper_mark_eV": -0.4}}, "shares_within_0.3_eV_of_the_valence_band_top_percent": {"Br 4p": 93, "Cu 3d": 6, "the rest": 1}, "shares_within_0.3_eV_of_the_conduction_band_bottom_percent": {"Br 4p": 54, "Cu 3d": 43, "In 5p": 1, "the rest": 2}, "shares_of_the_highest_filled_state_percent": {"Br 4p": 91, "Cu 3d": 8, "the rest": 1}, "shares_of_the_lowest_empty_state_percent": {"Br 4p": 53, "Cu 3d": 44, "In 5p": 1, "the rest": 3}}, "structure": {"cell": {"a": 6.63, "b": 6.685, "c": 7.085, "alpha": 94.12, "beta": 98.26, "gamma": 109.92}, "sites": [["Rb", "1a", 0, 0, 0], ["Cu", "1a", 0.2085, 0.6832, 0.5558], ["In", "1a", 0.5902, 0.3712, 0.4927], ["Br", "1a", 0.2704, 0.4687, 0.2857], ["Br", "1a", 0.336, 0.0679, 0.6811], ["Br", "1a", 0.5157, 0.6439, 0.7632], ["Br", "1a", 0.5731, 0.0867, 0.2218], ["Br", "1a", 0.8834, 0.7103, 0.366], ["Br", "1a", 0.9445, 0.4176, 0.7475]], "relaxed_in": "r²SCAN+U+rVV10 (U = 3 eV on Cu)", "starting_structure": "a calculated one from the Alexandria database"}, "ground_state": {"method": "r²SCAN+U+rVV10", "program": "our DFT code", "energy_above_hull_meV_per_atom": 49, "magnetic_order": "antiferromagnetic"}, "notes_on_the_results": {"notes": ["Part of In 5p lies far down, among the s bands, which pull its lower mark down to −14.3 eV, and can pull its centre too, which comes out at −6.50 eV, so neither is given as a value.", "The highest energy at which Rb 4p holds most of the states is −9.34 eV, and the next band begins 3.90 eV above that.", "The remaining notes are on the crystal's structure and ground state.", "The crystal's relaxation moved far from the starting structure.", "The electrons with a U may settle in several states, and this is the lowest that a search found in this cell."]}, "run_times": {"this_property": ["Our DFT code, r²SCAN+U+rVV10 single point with density of states (18 atoms, 75 k-points, 360-point k-mesh for the density of states, spin-polarised): 2.9 min on 16 vCPUs (AMD EPYC)."]}}